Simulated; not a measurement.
{"formula": "BeTe", "space_group": "F-43m", "property": "an insulator's onset of absorption, refractive index and limiting solar efficiency", "method": {"name": "an absorption spectrum, starting from the crystal as relaxed in r²SCAN", "program": "dft", "settings": {"gap": "own", "wavelength": 589, "thickness": 500}, "run_in": "r²SCAN", "by_quantity": ["optical gap: r²SCAN with independent particles and r²SCAN's gap, where absorption reaches 1 per μm; by direct transitions alone, 1.67 eV above the indirect gap", "birefringence: r²SCAN with independent particles and r²SCAN's gap, at 589 nm; in size", "birefringence: r²SCAN with independent particles and r²SCAN's gap, at long wavelengths; in size", "electronic permittivity: r²SCAN with independent particles and r²SCAN's gap", "refractive index: r²SCAN with independent particles and r²SCAN's gap, at 589 nm", "refractive index: r²SCAN with independent particles and r²SCAN's gap, at long wavelengths"], "in_general": "Direct transitions are summed as independent particles, usually on r²SCAN's bands, and all are moved by one shift, to the chosen method's least direct gap. Excitons, local fields, phonons and spin–orbit coupling are left out. Abbe numbers are typically a quarter too high, and absorption near the edge is often only half the measured. The DFT code gives the shifted dielectric function and the gap's transitions, from few k-points, since it interpolates by k·p theory. Our own scripts work out the absorption, indices, Kane energy and a film's limiting efficiency under NREL's ASTM G173 spectrum."}, "values": {"photon_energy_at_which_absorption_reaches_1_per_μm_in_eV": "4.04 (by direct transitions alone, 1.67 eV above the indirect gap)", "height_of_the_onset_of_absorption_above_the_band_gap_in_eV": 1.67, "Kane_energy_of_the_transition_across_the_least_direct_gap_in_eV": 10.34, "spread_of_the_onset_of_absorption_between_polarisations_in_eV": 0, "absorption_coefficient_at_589_nm_in_per_μm": 0, "limiting_solar_efficiency_of_a_film_500_nm_thick_in_%": 0.0, "refractive_index_at_589_nm": 2.84, "refractive_index_at_589_nm_if_that_lies_below_the_direct_gap": 2.84, "long-wave_refractive_index_by_independent_particles": 2.67, "electronic_permittivity_by_independent_particles": 7.11, "birefringence_at_589_nm": 0, "birefringence_at_589_nm_if_that_lies_below_the_direct_gap": 0, "long-wave_birefringence_by_independent_particles": 0, "Abbe_number": null}, "structure": {"cell": {"a": 5.658}, "sites": [["Be", "4a", 0, 0, 0], ["Te", "4c", 0.25, 0.25, 0.25]], "relaxed_in": "r²SCAN", "starting_structure": "a calculated one from the Materials Project"}, "notes_on_the_results": {"notes": ["Optical spectrum by independent particles, in the DFT code with r²SCAN, without excitons, local fields, phonons or spin–orbit coupling. The least direct gap is the same as in r²SCAN, 4.04 eV. The band gap in r²SCAN is 2.37 eV, and without phonons nothing is absorbed between the two.", "The transition across r²SCAN's least direct gap, at Γ, is allowed: its Kane energy 2|p|²/m is 10.34 eV, as a mean over polarisations. Both ends of the gap are degenerate there, and the Kane energy is for one state at one end, summed over those at the other. If their numbers differ, that one state is at the end with fewer.", "Averaged over polarisations, absorption reaches 1 per μm (10⁴ cm⁻¹) at 4.04 eV, which is 1.67 eV above the band gap of 2.37 eV, and 10 per μm at 4.12 eV. At 589 nm (2.10 eV) there is none.", "Up to 11 eV, the mean ε₂ has a peak of 33 at 5.4 eV.", "With the ions held, the mean permittivity is 7.11 in the static limit, for a long-wave index of 2.67. At 589 nm the refractive index is 2.84. The index rises by 0.1407 from 656 to 486 nm, for an Abbe number of 13.1, which doesn't count, since with phonons the crystal would absorb some of that light across its indirect gap.", "Sunlight (AM1.5G) offers 7.8 mA/cm² above the band gap of 2.37 eV, of which a film 500 nm thick on a mirror, with no reflection at its front, absorbs 0.0 by direct transitions. With only the radiative loss of a perfect absorber with that gap, the film's efficiency would be 0.0%."]}, "run_times": {"this_calculation": ["r²SCAN single point with independent-particle optics, 2 runs (2 atoms, 7×7×7 k-mesh): 2 s (1 k-point for the optics, 6 empty bands) and 5 s (10 empty bands) on 4 vCPUs (Intel Xeon)."]}}